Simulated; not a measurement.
{"step": "Si–H → bare Si + H on a nearby anion, in a cell of charge +1", "site": "a dangling bond on Si, backed by two Ge and one O", "place": "0.4 Å into the Si₀.₇₅Ge₀.₂₅ from interface 4, the lower (001) face of Si₀.₇₅Ge₀.₂₅ under SiO₂", "stack": "HfO₂/SiO₂ on Si₀.₇₅Ge₀.₂₅(001)", "series": ["H that leaves one passivated site, to end on a nearby anion (at H114, a dangling bond on Si, backed by two Ge and one O) in a stack of HfO₂/SiO₂ on Si₀.₇₅Ge₀.₂₅(001), by the charge", "the step X–H → bare X + H on a nearby anion, in a cell of charge +1 (X is the site's own atom), at the dangling bonds in a stack of HfO₂/SiO₂ on Si₀.₇₅Ge₀.₂₅(001)", "X–H → bare X + H on a nearby anion, in a cell of charge +1 (X is the site's own atom), at the dangling bond that H114 leaves in a stack of HfO₂/SiO₂ on Si(001), and in stacks of the same bonding, by the channel's share of Ge"], "model": "The clean cell has 289 atoms and is 10.9 × 10.9 Å in the plane. It repeats 16 Å of Si₀.₇₅Ge₀.₂₅, 6 Å of amorphous SiO₂, 10 Å of amorphous HfO₂ and 6 Å of amorphous SiO₂, with no vacuum. The cell is a periodic stack of 16 Å of Si₀.₇₅Ge₀.₂₅(001), at Si's r²SCAN lattice in the plane, and 10 Å of amorphous HfO₂, of about 9.5 g/cm³, with 6 Å of amorphous SiO₂ between them on each side. The alloy is ordered, and its outermost plane on each face is all Si. The channel's two faces have 24 Si–O and 4 Si–H bonds, and 2 Si–Si between their own atoms. The film has just enough oxygen to close every shell. The learned potentials NEP89 and PET-MAD melted the film and cooled it over about 160 ps, with restraints that kept the faces' chosen bonds, the layers and a small dipole, and kept it from crystallising. It was chosen from several such quenches for a clean gap and a weak field in the channel, in r²SCAN, as HfO₂/SiO₂ on Si(001), whose elements were then changed. r²SCAN made and undid 12 defects in it, to let it settle, and relaxed its atoms and its period. A real interface has many local structures, and this is only one model.", "method": "Plane-wave PAW DFT in our DFT code, with waves that fade out about a cutoff of 510 eV and end at 561, the one k-point (¼, ¼, ¼) and 0.01 eV of Gaussian smearing. A model of springs sketched routes for this step, with its possible partners and the sides from which they meet. A learned potential followed those, and proposed 3 routes. The meta-GGA r²SCAN took a single point at each one's top, and relaxed the ends of each, with all atoms free in a fixed lattice. It ran a climbing-image nudged elastic band of five inner images on 1 of them. The values in the screened hybrid HSE06 and the double range-separated hybrid HISS are single points on r²SCAN's structures. A charge's periodic images are removed by this study's own solution of Komsa and Pasquarello's model for layered dielectrics. A band edge is the bulk's in the same functional, lined up by the potential in its layer. Every functional's start, top and end were solved with a search for lower electronic states. This is one step at one site of one model, and another mechanism can be lower. The energies have no vibrations, tunnelling or temperature.", "known_errors": "Against 10 measured activation energies of H₂'s reaction with dangling bonds and of the H's loss, with zero-point terms, HSE06 was 0.35 eV off on average (16% of their size). That missed our marks, but beat predicting no change between like cases. The others' mean misses were: HISS 0.36 eV (17%), r²SCAN 0.39 eV (18%). At the Si and Ge of a channel, its barriers counted from H₂ in the gas were on average 0.33 eV too low (21%), and its energies to free an H atom 0.48 eV too high (18%). Some of the measured barriers count from H₂ dissolved in the oxide, which could move that first error by 0.1 eV (6%) either way. Those are all in Si, SiGe, SiC or SiO₂, and no other material's, passivant's or step's energy was checked. This stack's HSE06 barrier for holes from amorphous HfO₂ into amorphous SiO₂, as a mean over its interfaces, is 0.54 eV (53%) under the median of 2 laboratories' measurements. In 162 cases drawn at random, a wider search from another seed found a top over 0.1 eV lower in r²SCAN for 11, by up to 1.05 eV (65% of its barrier). In 124 cases, VASP's r²SCAN barrier on the same structures differed by 0.01 eV on average (0.9%).", "notes": ["The hybrids' values are single points on r²SCAN's path.", "In r²SCAN another route's end, with the products placed otherwise, lies 0.50 eV under this one's, so the barrier from there is that much higher.", "In HSE06, HISS and r²SCAN the start has a hole in the stack's own bands, or on atoms further from the site. Its energy then may depend on this thin cell, so no barrier or reaction energy uses it.", "In HSE06, HISS and r²SCAN the top has a hole in the stack's own bands, or on atoms further from the site. Its energy then may depend on this thin cell, so no barrier or reaction energy uses it."], "conventions": "The reaction energy is the end's less the start's. Each is this route's own local minimum, with the reactants or the products side by side, and their lowest form can lie well under it. Atoms keep their numbers in the clean stack, but for added ones and the site's own H, which follow those, and z runs across the layers. Each near atom is given in one periodic image, so a bond may cross the cell's edge. An IAO charge is an atom's charge in our DFT code's intrinsic atomic orbitals. This thin cell's gap is wider than the bulk's, so it can hold a carrier on atoms that it would leave in a thick layer.", "bonds_in_r²SCAN": {"broken": ["Si4–H290"], "formed": ["O115–H290"]}, "eV over the neutral passivated site alone and a hole at the valence edge of Si₀.₇₅Ge₀.₂₅": {"end": {"HSE06": 2.38, "HISS": 2.35, "r²SCAN": 2.65}}, "paths": {"r²SCAN": {"distance_along_it_angstrom": [0.0, 0.54, 1.18, 1.77, 2.39, 3.01, 3.57], "uncorrected_energy_eV": [0.0, 0.03, 0.28, 1.18, 2.49, 2.49, 2.36], "lengths_angstrom": {"Si4–H290": [1.48, 1.49, 1.5, 1.67, 2.24, 2.71, 3.15], "O115–H290": [3.1, 2.91, 2.48, 1.89, 1.15, 1.01, 0.98]}}}, "hydrogen's_vibrations_in_r²SCAN": {"moving_atoms_with_all_others_held": ["H290"], "harmonic_modes_per_cm": {"start": [633, 732, 2161], "top": ["199i", 896, 1260], "end": [304, 1144, 3425]}, "zero_point_energy_to_add_eV": {"barrier": {"H": -0.085, "D": -0.06}, "reverse_barrier": {"H": -0.168, "D": -0.119}, "reaction_energy": {"H": 0.083, "D": 0.059}}}, "electrons_in_HSE06": {"gap of Si₀.₇₅Ge₀.₂₅, eV": 0.91, "start": {"iao_charges": {"H290": -0.1, "Si4": 0.75, "O115": -0.9}, "hirshfeld_spins": {"Ge17": 0.02, "Si27": 0.02, "Ge23": 0.02, "Si29": 0.02}}, "top": {"iao_charges": {"H290": 0.28, "Si4": 0.34, "O115": -0.75}, "hirshfeld_spins": {"Si27": 0.03, "Si4": 0.02, "Ge15": 0.02, "Si1": 0.02}}, "end": {"iao_charges": {"H290": 0.43, "Si4": 0.52, "O115": -0.72}, "hirshfeld_spins": {"Si4": 0.53}, "localised orbitals over the valence edge of Si₀.₇₅Ge₀.₂₅": [{"eV": -0.81, "spin": "up", "filling": 1.0, "largest_shares": {"Si4": 0.21, "Ge15": 0.05, "Ge10": 0.05, "H290": 0.04}}, {"eV": 0.67, "spin": "down", "filling": 0.0, "largest_shares": {"Si4": 0.36, "H290": 0.1, "Ge10": 0.07, "Ge15": 0.07}}]}}, "ends_in_r²SCAN": {"start": [{"atom": "H290", "bonds_angstrom": {"Si4": 1.485}}, {"atom": "Si4", "bonds_angstrom": {"H290": 1.485, "O110": 1.632, "Ge10": 2.364, "Ge15": 2.37}, "bond_angles_degrees": [103.6, 104.7, 109.5, 111.3, 112.5, 114.4]}, {"atom": "O115", "bonds_angstrom": {"Si185": 1.615, "Si5": 1.637}, "bond_angles_degrees": [138.6]}], "end": [{"atom": "H290", "bonds_angstrom": {"O115": 0.977}}, {"atom": "Si4", "bonds_angstrom": {"O110": 1.638, "Ge10": 2.364, "Ge15": 2.366}, "bond_angles_degrees": [103.0, 104.4, 113.0]}, {"atom": "O115", "bonds_angstrom": {"H290": 0.977, "Si185": 1.733, "Si5": 1.833}, "bond_angles_degrees": [110.0, 112.4, 134.4]}]}, "near_atoms_in_r²SCAN_angstrom": {"start": {"H290": [-1.22, -1.08, -0.25], "O115": [1.11, 0.98, -0.27], "Si4": [-1.87, -1.66, 0.95], "Si185": [0.79, 1.45, -1.78], "Si5": [1.56, 1.64, 1.16], "O152": [-0.82, 1.78, -1.81], "O199": [1.25, 0.27, -2.78], "Si14": [2.57, -0.1, 2.32], "Si13": [-0.26, 2.62, 2.29], "Ge15": [-0.35, -2.87, 2.31], "O161": [1.78, 2.71, -2.05], "Ge10": [-3.11, -0.1, 2.23], "O110": [-2.98, -2.76, 0.5], "O108": [2.37, -2.91, 0.84], "Si8": [3.54, -1.78, 0.87], "O118": [3.8, -1.47, -0.72], "Si18": [-1.64, 1.22, 3.61], "Si6": [3.21, 3.41, 1.16], "H116": [3.72, 3.87, -0.14], "Si3": [-3.94, -3.99, 0.96], "O155": [-3.6, -3.08, -2.5], "Si19": [-4.42, -1.52, 3.65], "Si20": [-1.61, -4.24, 3.79]}, "top, those over 0.1 Å from the start": {"H290": [0.0, 0.0, 0.0], "O115": [0.81, 0.78, -0.22], "Si4": [-1.56, -1.41, 0.79], "Si185": [0.7, 1.38, -1.82], "O161": [1.79, 2.58, -1.92], "O110": [-2.71, -2.58, 0.38], "Si3": [-3.71, -3.78, 0.89]}, "end, those over 0.1 Å from the start": {"H290": [0.59, 0.08, -0.1], "Si185": [0.77, 1.48, -1.9], "Si5": [1.6, 1.7, 1.27]}}, "run_times": ["r²SCAN relaxation in our DFT code (289 atoms): 197 s on 16 vCPUs (AMD EPYC).", "r²SCAN single point with a search for lower states in our DFT code, 4 runs (289 atoms): 242 to 612 s each on 32 vCPUs (AMD EPYC, Intel Xeon).", "sketches of the reaction's routes from a model of springs: 5 s on 2 vCPUs (AMD EPYC).", "searches for saddles and their ends with a learned potential, and not DFT (289 atoms): 6 s on one shared H100.", "r²SCAN single point in our DFT code, 3 runs (289 atoms): 117 to 170 s each on 32 vCPUs (AMD EPYC 9755, Intel Xeon).", "r²SCAN relaxation of a reaction's end in our DFT code, 6 runs (289 atoms): 150 to 295 s each on 32 vCPUs (AMD EPYC, Intel Xeon).", "r²SCAN elastic band in our DFT code (289 atoms): 6,964 s on 32 vCPUs (Intel Xeon).", "HSE06 single point with a search for lower states in our DFT code, 4 runs (289 atoms): 71 to 94 s each on one H100.", "HISS single point with a search for lower states in our DFT code, 4 runs (289 atoms): 85 to 108 s each on one H100.", "r²SCAN displacements of hydrogen in our DFT code, 3 runs (289 atoms): 317 to 877 s each on 32 vCPUs (AMD EPYC, Intel Xeon)."]}